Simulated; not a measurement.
{"formula": "Rh7Bi4S4", "space_group": "C2/m", "property": "surface energy and work function", "of": {"face": "(2 0 -1)", "terminations": ["2 Rh, with Bi at 1.06 Å beneath it as cut", "Bi, with Bi at 0.32 Å and RhS2 at 0.64 Å beneath it as cut"]}, "method": {"name": "r²SCAN on a slab", "program": "dft", "known_error": "In our r²SCAN tests, work functions were 0.2 eV too low on average and up to 0.7 (37 faces of 16 crystals), and five elements' mean surface energies within 21% of measurement; compounds' are untested."}, "notes": ["The surface stress is rough: in our test on one face of a metal, it went from 0.8 to 1.9 N/m with the mesh and the thickness.", "The cut breaks 11.8 Rh–Bi (2.73 to 3.04 Å), 3.9 Rh–Rh (2.92 Å) and 3.9 Rh–S (2.33 Å) bonds per nm², for the two new faces together.", "The slab's two sides differ, so its energy and stress are their means, and any pair of numbers is in the order of the terminations.", "The slab is bare and stoichiometric. A learned potential (PET-OMat) chose its cut and starting positions, from which r²SCAN relaxed it, with its middle held. A reconstruction may have been missed, and no other thickness was tried.", "The values leave out spin–orbit coupling."], "values": {"mean_surface_energy_J_per_m2": 0.92, "work_function_eV": [4.14, 4.63], "mean_tensile_surface_stress_averaged_over_directions_N_per_m": 2.7, "outer_atoms_move_out_from_slab_middle_A": [{"Rh": -0.27}, {"Bi": -0.04}]}, "structure": {"cell": {"a": 11.505, "b": 7.973, "c": 7.903, "beta": 127.24}, "sites": [["Rh", "2a", 0, 0, 0], ["Rh", "4f", 0.25, 0.25, 0.5], ["Rh", "4h", 0, 0.1888, 0.5], ["Rh", "4i", 0.4763, 0, 0.1574], ["Bi", "4i", 0.247, 0, 0.7507], ["Bi", "4i", 0.3097, 0, 0.3061], ["S", "8j", 0.0063, 0.2125, 0.2124]], "relaxed_in": "r²SCAN", "starting_structure": "a calculated one from the Materials Cloud three-dimensional crystals database, as copied in the data set Massive Atomic Diversity", "slab": {"atoms": 30, "thickness_A": 11.4, "surface_cell": {"a": 7.51, "b": 7.51, "gamma": 115.9}}}, "ground_state": {"method": "r²SCAN", "program": "dft", "energy_above_hull_meV_per_atom": 8, "magnetic_order": "none"}, "notes_on_the_results": {"notes": ["Another cut of this face gives 0.89 J/m²."]}, "run_times": {"this_property": ["The learned potential PET-OMat, first guess at the structure, which DFT may not use (15 atoms): 9 s on 4 vCPUs (AMD EPYC).", "The learned potential PET-OMat, screening and relaxations of candidate slabs, 3 runs (at most 112 atoms): from 1.8 min (1 face) to 5.3 min (12 faces) on 16 vCPUs (AMD EPYC), summing to 9.2 min.", "r²SCAN relaxation in a fixed cell, 6 runs (cell with vacuum): from 74 s (30 atoms, 25 k-points, 8 steps) to 6.7 min (60 atoms, 18 k-points, 13 steps) on 16 vCPUs (AMD EPYC), summing to 19 min.", "r²SCAN single point, 12 runs: from 36 s (15 atoms, 768 k-points) to 3.0 min (60 atoms, 32 k-points, cell with vacuum) on 16 vCPUs (AMD EPYC), summing to 21 min.", "Together these used 13 vCPU-hours.", "These runs were for 6 cuts of its faces together."]}}